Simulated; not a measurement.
{"material": "amorphous Hf₀.₅Pr₀.₅O₁.₂₇N₀.₃₂ on GaN", "family": "amorphous insulators on GaN and silicon carbide", "design": {"channel": "GaN", "host": "Hf", "guest": "Pr", "share": 0.5, "nitrogen": 0.2}, "what": "one periodic stack of amorphous Hf₀.₅Pr₀.₅O₁.₂₇N₀.₃₂ and GaN(0001), with two interfaces", "formula": "Ga120Hf20Pr20H18N134O58", "method": "Quenched from the melt with the learned potential PET-MAD, and partly relaxed in r²SCAN (our DFT code) with the channel's inner planes held. The barriers use this stack's line-up, HSE06 edges for the channel, and dielectric-dependent PBE0 edges for the vibrating glass. The channel is two mirrored halves, whose backs are capped with hydrogen and face each other across a gap.", "check_against_measurements": {"summary": "Barriers for holes were compared with 18 photoemission values from three groups, mostly of simple oxides on GaN. A change of insulator within one group's values was 0.63 eV off, against 1.03 eV for predicting no change, but among the metal oxides alone it was hardly better than predicting no change. Barriers for electrons failed the same check (1.6 eV off, no better than no change), and oxynitrides, the interface's own dipole and the other properties are unchecked.", "properties": {"barrier for holes": {"bar": "missed, with an error in a change of 0.63 eV, where 0.5 was allowed and predicting no change gives 1.03", "least_change_taken_as_resolved": "0.65 eV"}}, "failed": {"barrier for electrons": "an error in a change of 1.63 eV, against a bar of 0.50 and 1.60 for predicting no change"}}, "known_limit": "Against 12 measured cases on GaN and SiC, ten of this method's conduction edges were within about 0.8 eV, as often high as low. MgO's was about 3 eV too low, and that of an oxide of Al and Ti 1.5 eV too high. So a change in the barrier for electrons between insulators was no better than predicting none. Where our DFT code holds a lanthanide's 4f shell in the core, it uses pslibrary's PAW files with an added f projector. That projector was set by agreement with VASP, so a repeat in VASP isn't wholly independent.", "caveats": ["The learned potential treated Pr as La. DFT has Pr with its 4f shell in the core, so the edges leave out any 4f levels.", "By our own rule, a cell is partly crystallised if its cations' strongest Bragg peak is over half a perfect crystal's. Glassy ones have 0.15 to 0.4 of it, and some lie between.", "The hybrid's gaps of these glasses can miss those of real films by about 2 eV either way. Silica's is 9.9 eV against a measured 8.9 (Afanas'ev and Stesmans, 2000), and MgO's barriers on GaN are 2.3 eV for holes and 0.1 for electrons, against a measured 1.2 and 2.8 (Supardan and colleagues, 2019)."], "against_photoemission": "This very pair wasn't compared. In the check's HfO₂ on GaN, the barrier for holes is 0.31 eV above the median of 2 series of measurements (whose values span 1.3 eV). Nitrogen moves the valence edge, and this design may miss by another amount.", "quench_ps": 13.8, "partly_crystallised": false, "strongest_bragg_peak_of_the_cations": 0.318, "barriers_ev": {"electrons": 1.215, "holes": -0.092}, "r2scan_gap_at_one_k_point_ev": 1.761, "largest_force_left_ev_angstrom": 0.117, "structure_from_learned_potential": {"lattice_angstrom": [[9.567, 5.524, 0.0], [-9.567, 5.524, 0.0], [0.0, 0.0, 46.202]], "sites_fractional": [["Ga", 0.0063, 0.5005, 0.6074], ["Ga", 0.1631, 0.8361, 0.6049], ["Ga", 0.0018, 0.0086, 0.6063], ["Ga", 0.1778, 0.3326, 0.6082], ["Ga", 0.3357, 0.6708, 0.6069], ["Ga", 0.338, 0.164, 0.6077], ["Ga", 0.4988, 0.4958, 0.607], ["Ga", 0.6729, 0.826, 0.6079], ["Ga", 0.505, 0.0024, 0.6098], ["Ga", 0.6725, 0.3353, 0.6078], ["Ga", 0.8341, 0.6621, 0.6063], ["Ga", 0.8326, 0.1647, 0.5986], ["N", 0.1676, 0.6686, 0.5931], ["N", 0.3379, 0.9978, 0.5932], ["N", 0.1727, 0.1665, 0.5928], ["N", 0.3361, 0.5031, 0.5936], ["N", 0.5084, 0.8353, 0.5949], ["N", 0.5048, 0.333, 0.5937], ["N", 0.6668, 0.6601, 0.5931], ["N", 0.8297, 0.9961, 0.5921], ["N", 0.6675, 0.168, 0.5925], ["N", 0.8399, 0.4999, 0.5932], ["N", 0.9929, 0.8351, 0.5928], ["N", 0.0055, 0.3311, 0.5945], ["Ga", 0.1672, 0.6672, 0.5509], ["Ga", 0.3345, 0.0003, 0.5512], ["Ga", 0.1681, 0.1668, 0.5509], ["Ga", 0.3341, 0.5009, 0.5511], ["Ga", 0.5016, 0.8343, 0.5519], ["Ga", 0.5004, 0.3332, 0.5513], ["Ga", 0.6665, 0.6655, 0.5508], ["Ga", 0.8326, 0.9971, 0.5496], ["Ga", 0.664, 0.1666, 0.5501], ["Ga", 0.834, 0.4999, 0.5509], ["Ga", 0.9988, 0.8334, 0.5506], ["Ga", 0.003, 0.3352, 0.5505], ["N", 0.0, 0.5, 0.5372], ["N", 0.1667, 0.8333, 0.5372], ["N", 0.0, 0.0, 0.5372], ["N", 0.1667, 0.3333, 0.5372], ["N", 0.3333, 0.6667, 0.5372], ["N", 0.3333, 0.1667, 0.5372], ["N", 0.5, 0.5, 0.5372], ["N", 0.6667, 0.8333, 0.5372], ["N", 0.5, 0.0, 0.5372], ["N", 0.6667, 0.3333, 0.5372], ["N", 0.8333, 0.6667, 0.5372], ["N", 0.8333, 0.1667, 0.5372], ["Ga", 0.0, 0.5, 0.4949], ["Ga", 0.1667, 0.8333, 0.4949], ["Ga", 0.0, 0.0, 0.4949], ["Ga", 0.1667, 0.3333, 0.4949], ["Ga", 0.3333, 0.6667, 0.4949], ["Ga", 0.3333, 0.1667, 0.4949], ["Ga", 0.5, 0.5, 0.4949], ["Ga", 0.6667, 0.8333, 0.4949], ["Ga", 0.5, 0.0, 0.4949], ["Ga", 0.6667, 0.3333, 0.4949], ["Ga", 0.8333, 0.6667, 0.4949], ["Ga", 0.8333, 0.1667, 0.4949], ["N", 0.1667, 0.6667, 0.481], ["N", 0.3333, 1.0, 0.481], ["N", 0.1667, 0.1667, 0.481], ["N", 0.3333, 0.5, 0.481], ["N", 0.5, 0.8333, 0.481], ["N", 0.5, 0.3333, 0.481], ["N", 0.6667, 0.6667, 0.481], ["N", 0.8333, 1.0, 0.481], ["N", 0.6667, 0.1667, 0.481], ["N", 0.8333, 0.5, 0.481], ["N", 0.0, 0.8333, 0.481], ["N", 1.0, 0.3333, 0.481], ["Ga", 0.1667, 0.6667, 0.4386], ["Ga", 0.3333, 1.0, 0.4386], ["Ga", 0.1667, 0.1667, 0.4386], ["Ga", 0.3333, 0.5, 0.4386], ["Ga", 0.5, 0.8333, 0.4386], ["Ga", 0.5, 0.3333, 0.4386], ["Ga", 0.6667, 0.6667, 0.4386], ["Ga", 0.8333, 1.0, 0.4386], ["Ga", 0.6667, 0.1667, 0.4386], ["Ga", 0.8333, 0.5, 0.4386], ["Ga", 0.0, 0.8333, 0.4386], ["Ga", 1.0, 0.3333, 0.4386], ["N", 0.0, 0.5, 0.4248], ["N", 0.1667, 0.8333, 0.4248], ["N", 0.0, 0.0, 0.4248], ["N", 0.1667, 0.3333, 0.4248], ["N", 0.3333, 0.6667, 0.4248], ["N", 0.3333, 0.1667, 0.4248], ["N", 0.5, 0.5, 0.4248], ["N", 0.6667, 0.8333, 0.4248], ["N", 0.5, 0.0, 0.4248], ["N", 0.6667, 0.3333, 0.4248], ["N", 0.8333, 0.6667, 0.4248], ["N", 0.8333, 0.1667, 0.4248], ["Ga", 0.0, 0.5, 0.3824], ["Ga", 0.1667, 0.8333, 0.3824], ["Ga", 0.0, 0.0, 0.3824], ["Ga", 0.1667, 0.3333, 0.3824], ["Ga", 0.3333, 0.6667, 0.3824], ["Ga", 0.3333, 0.1667, 0.3824], ["Ga", 0.5, 0.5, 0.3824], ["Ga", 0.6667, 0.8333, 0.3824], ["Ga", 0.5, 0.0, 0.3824], ["Ga", 0.6667, 0.3333, 0.3824], ["Ga", 0.8333, 0.6667, 0.3824], ["Ga", 0.8333, 0.1667, 0.3824], ["N", 0.1667, 0.6667, 0.3686], ["N", 0.3333, 1.0, 0.3686], ["N", 0.1667, 0.1667, 0.3686], ["N", 0.3333, 0.5, 0.3686], ["N", 0.5, 0.8333, 0.3686], ["N", 0.5, 0.3333, 0.3686], ["N", 0.6667, 0.6667, 0.3686], ["N", 0.8333, 1.0, 0.3686], ["N", 0.6667, 0.1667, 0.3686], ["N", 0.8333, 0.5, 0.3686], ["N", 0.0, 0.8333, 0.3686], ["N", 1.0, 0.3333, 0.3686], ["H", 0.3333, 1.0, 0.3465], ["H", 0.1667, 0.1667, 0.3465], ["H", 0.3333, 0.5, 0.3465], ["H", 0.5, 0.8333, 0.3465], ["H", 0.6667, 0.6667, 0.3465], ["H", 0.6667, 0.1667, 0.3465], ["H", 0.8333, 0.5, 0.3465], ["H", 0.0, 0.8333, 0.3465], ["H", 1.0, 0.3333, 0.3465], ["Ga", 0.9965, 0.4991, 0.9999], ["Ga", 0.1645, 0.8335, 0.9983], ["Ga", 0.9879, 0.988, 0.9977], ["Ga", 0.1642, 0.3333, 0.0097], ["Ga", 0.3294, 0.6703, 0.0013], ["Ga", 0.3335, 0.1688, 0.9952], ["Ga", 0.4982, 0.4967, 0.0029], ["Ga", 0.6596, 0.8288, 0.9983], ["Ga", 0.4984, 0.9987, 0.0003], ["Ga", 0.6641, 0.3316, 0.0005], ["Ga", 0.8295, 0.6604, 0.9998], ["Ga", 0.8316, 0.1653, 0.9999], ["N", 0.1623, 0.6666, 0.0141], ["N", 0.3316, 0.0023, 0.0124], ["N", 0.1597, 0.1609, 0.0116], ["N", 0.3311, 0.5019, 0.015], ["N", 0.4982, 0.8327, 0.0145], ["N", 0.4957, 0.3287, 0.014], ["N", 0.6645, 0.6663, 0.0141], ["N", 0.828, 0.9964, 0.0129], ["N", 0.6661, 0.1653, 0.0139], ["N", 0.8299, 0.497, 0.0146], ["N", 0.997, 0.8304, 0.0131], ["N", 0.9954, 0.3305, 0.0149], ["Ga", 0.1658, 0.6671, 0.0561], ["Ga", 0.3332, 0.0003, 0.0551], ["Ga", 0.1662, 0.1625, 0.0562], ["Ga", 0.3353, 0.5027, 0.0579], ["Ga", 0.5008, 0.834, 0.0564], ["Ga", 0.4994, 0.3316, 0.0561], ["Ga", 0.6677, 0.6679, 0.0562], ["Ga", 0.8328, 0.9992, 0.0556], ["Ga", 0.6665, 0.1664, 0.0562], ["Ga", 0.8325, 0.4999, 0.0563], ["Ga", 0.0, 0.8325, 0.0556], ["Ga", 0.9968, 0.333, 0.0575], ["N", 0.0, 0.5, 0.0701], ["N", 0.1667, 0.8333, 0.0701], ["N", 0.0, 0.0, 0.0701], ["N", 0.1667, 0.3333, 0.0701], ["N", 0.3333, 0.6667, 0.0701], ["N", 0.3333, 0.1667, 0.0701], ["N", 0.5, 0.5, 0.0701], ["N", 0.6667, 0.8333, 0.0701], ["N", 0.5, 0.0, 0.0701], ["N", 0.6667, 0.3333, 0.0701], ["N", 0.8333, 0.6667, 0.0701], ["N", 0.8333, 0.1667, 0.0701], ["Ga", 0.0, 0.5, 0.1124], ["Ga", 0.1667, 0.8333, 0.1124], ["Ga", 0.0, 0.0, 0.1124], ["Ga", 0.1667, 0.3333, 0.1124], ["Ga", 0.3333, 0.6667, 0.1124], ["Ga", 0.3333, 0.1667, 0.1124], ["Ga", 0.5, 0.5, 0.1124], ["Ga", 0.6667, 0.8333, 0.1124], ["Ga", 0.5, 0.0, 0.1124], ["Ga", 0.6667, 0.3333, 0.1124], ["Ga", 0.8333, 0.6667, 0.1124], ["Ga", 0.8333, 0.1667, 0.1124], ["N", 0.1667, 0.6667, 0.1263], ["N", 0.3333, 1.0, 0.1263], ["N", 0.1667, 0.1667, 0.1263], ["N", 0.3333, 0.5, 0.1263], ["N", 0.5, 0.8333, 0.1263], ["N", 0.5, 0.3333, 0.1263], ["N", 0.6667, 0.6667, 0.1263], ["N", 0.8333, 1.0, 0.1263], ["N", 0.6667, 0.1667, 0.1263], ["N", 0.8333, 0.5, 0.1263], ["N", 0.0, 0.8333, 0.1263], ["N", 1.0, 0.3333, 0.1263], ["Ga", 0.1667, 0.6667, 0.1686], ["Ga", 0.3333, 1.0, 0.1686], ["Ga", 0.1667, 0.1667, 0.1686], ["Ga", 0.3333, 0.5, 0.1686], ["Ga", 0.5, 0.8333, 0.1686], ["Ga", 0.5, 0.3333, 0.1686], ["Ga", 0.6667, 0.6667, 0.1686], ["Ga", 0.8333, 1.0, 0.1686], ["Ga", 0.6667, 0.1667, 0.1686], ["Ga", 0.8333, 0.5, 0.1686], ["Ga", 0.0, 0.8333, 0.1686], ["Ga", 1.0, 0.3333, 0.1686], ["N", 0.0, 0.5, 0.1825], ["N", 0.1667, 0.8333, 0.1825], ["N", 0.0, 0.0, 0.1825], ["N", 0.1667, 0.3333, 0.1825], ["N", 0.3333, 0.6667, 0.1825], ["N", 0.3333, 0.1667, 0.1825], ["N", 0.5, 0.5, 0.1825], ["N", 0.6667, 0.8333, 0.1825], ["N", 0.5, 0.0, 0.1825], ["N", 0.6667, 0.3333, 0.1825], ["N", 0.8333, 0.6667, 0.1825], ["N", 0.8333, 0.1667, 0.1825], ["Ga", 0.0, 0.5, 0.2249], ["Ga", 0.1667, 0.8333, 0.2249], ["Ga", 0.0, 0.0, 0.2249], ["Ga", 0.1667, 0.3333, 0.2249], ["Ga", 0.3333, 0.6667, 0.2249], ["Ga", 0.3333, 0.1667, 0.2249], ["Ga", 0.5, 0.5, 0.2249], ["Ga", 0.6667, 0.8333, 0.2249], ["Ga", 0.5, 0.0, 0.2249], ["Ga", 0.6667, 0.3333, 0.2249], ["Ga", 0.8333, 0.6667, 0.2249], ["Ga", 0.8333, 0.1667, 0.2249], ["N", 0.1667, 0.6667, 0.2387], ["N", 0.3333, 1.0, 0.2387], ["N", 0.1667, 0.1667, 0.2387], ["N", 0.3333, 0.5, 0.2387], ["N", 0.5, 0.8333, 0.2387], ["N", 0.5, 0.3333, 0.2387], ["N", 0.6667, 0.6667, 0.2387], ["N", 0.8333, 1.0, 0.2387], ["N", 0.6667, 0.1667, 0.2387], ["N", 0.8333, 0.5, 0.2387], ["N", 0.0, 0.8333, 0.2387], ["N", 1.0, 0.3333, 0.2387], ["H", 0.3333, 1.0, 0.2608], ["H", 0.1667, 0.1667, 0.2608], ["H", 0.3333, 0.5, 0.2608], ["H", 0.5, 0.8333, 0.2608], ["H", 0.6667, 0.6667, 0.2608], ["H", 0.6667, 0.1667, 0.2608], ["H", 0.8333, 0.5, 0.2608], ["H", 0.0, 0.8333, 0.2608], ["H", 1.0, 0.3333, 0.2608], ["Pr", 0.3449, 0.0083, 0.93], ["Pr", 0.0863, 0.937, 0.8695], ["O", 0.7004, 0.7922, 0.648], ["O", 0.5805, 0.6786, 0.7061], ["Pr", 0.5421, 0.384, 0.925], ["O", 0.5001, 0.4871, 0.6479], ["O", 0.2784, 0.4537, 0.7888], ["O", 0.1249, 0.1005, 0.7756], ["Hf", 0.4624, 0.6255, 0.9393], ["Pr", 0.3608, 0.3003, 0.6829], ["Pr", 0.229, 0.9548, 0.7975], ["O", 0.3372, 0.6817, 0.9613], ["Pr", 0.8614, 0.2423, 0.7389], ["Hf", 0.0641, 0.7304, 0.7367], ["Hf", 0.3224, 0.539, 0.8318], ["N", 0.9388, 0.8417, 0.7261], ["N", 0.7001, 0.6014, 0.7754], ["O", 0.7242, 0.9688, 0.897], ["Pr", 0.9617, 0.8679, 0.6714], ["O", 0.9933, 0.1436, 0.7216], ["O", 0.1654, 0.0758, 0.6909], ["O", 0.5128, 0.9979, 0.96], ["O", 0.7679, 0.4575, 0.9091], ["O", 0.5288, 0.6728, 0.8161], ["Hf", 0.8677, 0.5046, 0.6755], ["O", 0.0228, 0.6936, 0.8411], ["O", 0.4788, 0.4915, 0.9631], ["O", 0.9639, 0.9737, 0.9567], ["O", 0.0245, 0.4979, 0.6475], ["N", 0.324, 0.1857, 0.9547], ["O", 0.6776, 0.1725, 0.9123], ["O", 0.8552, 0.3274, 0.6913], ["Hf", 0.1894, 0.6131, 0.6775], ["O", 0.1896, 0.4585, 0.6984], ["O", 0.8891, 0.8286, 0.896], ["O", 0.473, 0.1636, 0.6996], ["O", 0.3346, 0.6945, 0.6463], ["N", 0.6478, 0.8214, 0.9564], ["O", 0.8308, 0.1668, 0.9581], ["Hf", 0.3002, 0.286, 0.7811], ["O", 0.4998, 0.7883, 0.7591], ["Pr", 0.4707, 0.9967, 0.7392], ["Hf", 0.6713, 0.0056, 0.9375], ["Hf", 0.1444, 0.395, 0.8843], ["N", 0.4694, 0.292, 0.801], ["N", 0.6093, 0.6373, 0.9114], ["O", 0.0338, 0.742, 0.782], ["Pr", 0.9577, 0.1337, 0.8189], ["O", 0.459, 0.9239, 0.8957], ["O", 0.1721, 0.834, 0.9585], ["Pr", 0.1487, 0.643, 0.9324], ["Pr", 0.6764, 0.7539, 0.8685], ["O", 0.8017, 0.1786, 0.8449], ["N", 0.6926, 0.4845, 0.7002], ["Hf", 0.7037, 0.4568, 0.7454], ["O", 0.3462, 0.7744, 0.7016], ["O", 0.1986, 0.1322, 0.8307], ["O", 0.3063, 0.7197, 0.8176], ["Hf", 0.3254, 0.8173, 0.8633], ["Pr", 0.337, 0.5731, 0.7395], ["Hf", 0.8019, 0.7851, 0.9359], ["Pr", 0.731, 0.8083, 0.7515], ["O", 0.342, 0.3314, 0.7401], ["O", 0.5435, 0.909, 0.8451], ["O", 0.9704, 0.0436, 0.6441], ["O", 0.2937, 0.6158, 0.8711], ["N", 0.534, 0.0273, 0.6499], ["O", 0.1717, 0.6285, 0.7517], ["Pr", 0.1353, 0.2001, 0.9398], ["O", 0.6638, 0.3272, 0.9605], ["N", 0.0477, 0.6743, 0.6923], ["O", 0.2696, 0.4622, 0.9204], ["O", 0.1306, 0.8582, 0.6428], ["O", 0.9316, 0.2809, 0.7862], ["O", 0.4671, 0.9956, 0.7898], ["Hf", 0.6391, 0.1866, 0.6787], ["O", 0.1839, 0.8118, 0.8928], ["N", 0.9883, 0.4754, 0.9605], ["O", 0.716, 0.3443, 0.6466], ["Hf", 0.5717, 0.5075, 0.8136], ["N", 0.6657, 0.053, 0.7069], ["Pr", 0.6668, 0.2245, 0.8061], ["O", 0.8239, 0.6354, 0.648], ["Hf", 0.3886, 0.2264, 0.8502], ["O", 0.921, 0.8837, 0.8273], ["N", 0.4058, 0.4244, 0.8473], ["O", 0.0859, 0.1984, 0.8911], ["Hf", 0.6493, 0.6081, 0.6735], ["O", 0.3566, 0.1652, 0.6466], ["Hf", 0.8257, 0.3499, 0.9362], ["Pr", 0.0577, 0.5287, 0.7954], ["O", 0.1138, 0.3955, 0.8394], ["O", 0.2012, 0.3313, 0.6473], ["Hf", 0.5233, 0.8517, 0.8019], ["O", 0.8182, 0.6533, 0.9602], ["N", 0.7219, 0.5861, 0.8426], ["O", 0.6536, 0.2575, 0.7538], ["O", 0.8322, 0.4605, 0.8101], ["Hf", 0.101, 0.0355, 0.7329], ["Pr", 0.8454, 0.4702, 0.8638], ["Hf", 0.8838, 0.6958, 0.8134], ["O", 0.7308, 0.9685, 0.7906], ["Hf", 0.6451, 0.0768, 0.8735], ["O", 0.308, 0.9744, 0.8445], ["Pr", 0.5572, 0.8526, 0.6759], ["Pr", 0.2998, 0.9593, 0.6757], ["N", 0.2264, 0.9397, 0.74], ["Pr", 0.0109, 0.2341, 0.6743], ["O", 0.8973, 0.5114, 0.7451], ["O", 0.5842, 0.2244, 0.8547], ["O", 0.9915, 0.4195, 0.8993], ["O", 0.3422, 0.173, 0.8919]]}, "structure_after_r2scan": {"lattice_angstrom": [[9.567, 5.524, 0.0], [-9.567, 5.524, 0.0], [0.0, 0.0, 46.202]], "sites_fractional": [["Ga", 0.0083, 0.5017, 0.6079], ["Ga", 0.1656, 0.8378, 0.6058], ["Ga", 0.0031, 0.0109, 0.6071], ["Ga", 0.1799, 0.3331, 0.6092], ["Ga", 0.3385, 0.6723, 0.6074], ["Ga", 0.3401, 0.1639, 0.6084], ["Ga", 0.5004, 0.4963, 0.6077], ["Ga", 0.6751, 0.8274, 0.6085], ["Ga", 0.5068, 0.0029, 0.6105], ["Ga", 0.6745, 0.336, 0.6084], ["Ga", 0.836, 0.6633, 0.6071], ["Ga", 0.8339, 0.1651, 0.5997], ["N", 0.1699, 0.67, 0.5933], ["N", 0.3399, 0.9983, 0.5933], ["N", 0.1747, 0.1674, 0.5932], ["N", 0.3381, 0.5038, 0.5939], ["N", 0.5109, 0.8364, 0.5948], ["N", 0.5067, 0.3341, 0.594], ["N", 0.6686, 0.6608, 0.5936], ["N", 0.8312, 0.9968, 0.5922], ["N", 0.669, 0.1689, 0.5927], ["N", 0.8419, 0.5014, 0.5935], ["N", 0.9948, 0.8366, 0.5934], ["N", 0.0073, 0.3319, 0.5947], ["Ga", 0.1675, 0.6676, 0.5512], ["Ga", 0.3348, 0.0003, 0.5515], ["Ga", 0.1684, 0.1669, 0.5514], ["Ga", 0.3343, 0.5008, 0.5516], ["Ga", 0.5019, 0.8346, 0.5522], ["Ga", 0.5006, 0.3334, 0.5517], ["Ga", 0.6666, 0.6656, 0.5513], ["Ga", 0.8326, 0.9973, 0.55], ["Ga", 0.6643, 0.1666, 0.5506], ["Ga", 0.8343, 0.5002, 0.5514], ["Ga", 0.9988, 0.8336, 0.5512], ["Ga", 0.0032, 0.3351, 0.5509], ["N", 0.0, 0.5, 0.5372], ["N", 0.1667, 0.8333, 0.5372], ["N", 0.0, 0.0, 0.5372], ["N", 0.1667, 0.3333, 0.5372], ["N", 0.3333, 0.6667, 0.5372], ["N", 0.3333, 0.1667, 0.5372], ["N", 0.5, 0.5, 0.5372], ["N", 0.6667, 0.8333, 0.5372], ["N", 0.5, 0.0, 0.5372], ["N", 0.6667, 0.3333, 0.5372], ["N", 0.8333, 0.6667, 0.5372], ["N", 0.8333, 0.1667, 0.5372], ["Ga", 0.0, 0.5, 0.4949], ["Ga", 0.1667, 0.8333, 0.4949], ["Ga", 0.0, 0.0, 0.4949], ["Ga", 0.1667, 0.3333, 0.4949], ["Ga", 0.3333, 0.6667, 0.4949], ["Ga", 0.3333, 0.1667, 0.4949], ["Ga", 0.5, 0.5, 0.4949], ["Ga", 0.6667, 0.8333, 0.4949], ["Ga", 0.5, 0.0, 0.4949], ["Ga", 0.6667, 0.3333, 0.4949], ["Ga", 0.8333, 0.6667, 0.4949], ["Ga", 0.8333, 0.1667, 0.4949], ["N", 0.1667, 0.6667, 0.481], ["N", 0.3333, 1.0, 0.481], ["N", 0.1667, 0.1667, 0.481], ["N", 0.3333, 0.5, 0.481], ["N", 0.5, 0.8333, 0.481], ["N", 0.5, 0.3333, 0.481], ["N", 0.6667, 0.6667, 0.481], ["N", 0.8333, 1.0, 0.481], ["N", 0.6667, 0.1667, 0.481], ["N", 0.8333, 0.5, 0.481], ["N", 0.0, 0.8333, 0.481], ["N", 1.0, 0.3333, 0.481], ["Ga", 0.1667, 0.6667, 0.4386], ["Ga", 0.3333, 1.0, 0.4386], ["Ga", 0.1667, 0.1667, 0.4386], ["Ga", 0.3333, 0.5, 0.4386], ["Ga", 0.5, 0.8333, 0.4386], ["Ga", 0.5, 0.3333, 0.4386], ["Ga", 0.6667, 0.6667, 0.4386], ["Ga", 0.8333, 1.0, 0.4386], ["Ga", 0.6667, 0.1667, 0.4386], ["Ga", 0.8333, 0.5, 0.4386], ["Ga", 0.0, 0.8333, 0.4386], ["Ga", 1.0, 0.3333, 0.4386], ["N", 0.0, 0.5, 0.4248], ["N", 0.1667, 0.8333, 0.4248], ["N", 0.0, 0.0, 0.4248], ["N", 0.1667, 0.3333, 0.4248], ["N", 0.3333, 0.6667, 0.4248], ["N", 0.3333, 0.1667, 0.4248], ["N", 0.5, 0.5, 0.4248], ["N", 0.6667, 0.8333, 0.4248], ["N", 0.5, 0.0, 0.4248], ["N", 0.6667, 0.3333, 0.4248], ["N", 0.8333, 0.6667, 0.4248], ["N", 0.8333, 0.1667, 0.4248], ["Ga", 0.0, 0.5, 0.3824], ["Ga", 0.1667, 0.8333, 0.3824], ["Ga", 0.0, 0.0, 0.3824], ["Ga", 0.1667, 0.3333, 0.3824], ["Ga", 0.3333, 0.6667, 0.3824], ["Ga", 0.3333, 0.1667, 0.3824], ["Ga", 0.5, 0.5, 0.3824], ["Ga", 0.6667, 0.8333, 0.3824], ["Ga", 0.5, 0.0, 0.3824], ["Ga", 0.6667, 0.3333, 0.3824], ["Ga", 0.8333, 0.6667, 0.3824], ["Ga", 0.8333, 0.1667, 0.3824], ["N", 0.1667, 0.6667, 0.3686], ["N", 0.3333, 1.0, 0.3686], ["N", 0.1667, 0.1667, 0.3686], ["N", 0.3333, 0.5, 0.3686], ["N", 0.5, 0.8333, 0.3686], ["N", 0.5, 0.3333, 0.3686], ["N", 0.6667, 0.6667, 0.3686], ["N", 0.8333, 1.0, 0.3686], ["N", 0.6667, 0.1667, 0.3686], ["N", 0.8333, 0.5, 0.3686], ["N", 0.0, 0.8333, 0.3686], ["N", 1.0, 0.3333, 0.3686], ["H", 0.3333, 1.0, 0.3465], ["H", 0.1667, 0.1667, 0.3465], ["H", 0.3333, 0.5, 0.3465], ["H", 0.5, 0.8333, 0.3465], ["H", 0.6667, 0.6667, 0.3465], ["H", 0.6667, 0.1667, 0.3465], ["H", 0.8333, 0.5, 0.3465], ["H", 0.0, 0.8333, 0.3465], ["H", 1.0, 0.3333, 0.3465], ["Ga", 0.9958, 0.5008, 0.9998], ["Ga", 0.1647, 0.835, 0.9981], ["Ga", 0.9874, 0.99, 0.9979], ["Ga", 0.164, 0.3358, 0.0096], ["Ga", 0.3296, 0.6728, 0.0013], ["Ga", 0.3314, 0.1712, 0.9947], ["Ga", 0.4985, 0.4996, 0.0022], ["Ga", 0.6594, 0.8317, 0.998], ["Ga", 0.4979, 0.0018, 0.9996], ["Ga", 0.6629, 0.3338, 0.0001], ["Ga", 0.8296, 0.6635, 0.9997], ["Ga", 0.8303, 0.1664, 0.9996], ["N", 0.1623, 0.6683, 0.0143], ["N", 0.3313, 0.0046, 0.0123], ["N", 0.1587, 0.163, 0.0121], ["N", 0.3316, 0.5042, 0.015], ["N", 0.4981, 0.836, 0.0143], ["N", 0.4948, 0.3313, 0.0138], ["N", 0.6642, 0.6685, 0.014], ["N", 0.8275, 0.9983, 0.0132], ["N", 0.6657, 0.1679, 0.0137], ["N", 0.8289, 0.4992, 0.0145], ["N", 0.9976, 0.8326, 0.0132], ["N", 0.9946, 0.3315, 0.015], ["Ga", 0.1658, 0.6675, 0.056], ["Ga", 0.3331, 0.0005, 0.0548], ["Ga", 0.166, 0.1627, 0.0559], ["Ga", 0.3356, 0.5031, 0.0575], ["Ga", 0.5009, 0.8346, 0.056], ["Ga", 0.4992, 0.3319, 0.0558], ["Ga", 0.6676, 0.6681, 0.0559], ["Ga", 0.8323, 0.9994, 0.0554], ["Ga", 0.6661, 0.1666, 0.0558], ["Ga", 0.8324, 0.5002, 0.0561], ["Ga", 0.0, 0.8328, 0.0554], ["Ga", 0.9963, 0.3329, 0.0573], ["N", 0.0, 0.5, 0.0701], ["N", 0.1667, 0.8333, 0.0701], ["N", 0.0, 0.0, 0.0701], ["N", 0.1667, 0.3333, 0.0701], ["N", 0.3333, 0.6667, 0.0701], ["N", 0.3333, 0.1667, 0.0701], ["N", 0.5, 0.5, 0.0701], ["N", 0.6667, 0.8333, 0.0701], ["N", 0.5, 0.0, 0.0701], ["N", 0.6667, 0.3333, 0.0701], ["N", 0.8333, 0.6667, 0.0701], ["N", 0.8333, 0.1667, 0.0701], ["Ga", 0.0, 0.5, 0.1124], ["Ga", 0.1667, 0.8333, 0.1124], ["Ga", 0.0, 0.0, 0.1124], ["Ga", 0.1667, 0.3333, 0.1124], ["Ga", 0.3333, 0.6667, 0.1124], ["Ga", 0.3333, 0.1667, 0.1124], ["Ga", 0.5, 0.5, 0.1124], ["Ga", 0.6667, 0.8333, 0.1124], ["Ga", 0.5, 0.0, 0.1124], ["Ga", 0.6667, 0.3333, 0.1124], ["Ga", 0.8333, 0.6667, 0.1124], ["Ga", 0.8333, 0.1667, 0.1124], ["N", 0.1667, 0.6667, 0.1263], ["N", 0.3333, 1.0, 0.1263], ["N", 0.1667, 0.1667, 0.1263], ["N", 0.3333, 0.5, 0.1263], ["N", 0.5, 0.8333, 0.1263], ["N", 0.5, 0.3333, 0.1263], ["N", 0.6667, 0.6667, 0.1263], ["N", 0.8333, 1.0, 0.1263], ["N", 0.6667, 0.1667, 0.1263], ["N", 0.8333, 0.5, 0.1263], ["N", 0.0, 0.8333, 0.1263], ["N", 1.0, 0.3333, 0.1263], ["Ga", 0.1667, 0.6667, 0.1686], ["Ga", 0.3333, 1.0, 0.1686], ["Ga", 0.1667, 0.1667, 0.1686], ["Ga", 0.3333, 0.5, 0.1686], ["Ga", 0.5, 0.8333, 0.1686], ["Ga", 0.5, 0.3333, 0.1686], ["Ga", 0.6667, 0.6667, 0.1686], ["Ga", 0.8333, 1.0, 0.1686], ["Ga", 0.6667, 0.1667, 0.1686], ["Ga", 0.8333, 0.5, 0.1686], ["Ga", 0.0, 0.8333, 0.1686], ["Ga", 1.0, 0.3333, 0.1686], ["N", 0.0, 0.5, 0.1825], ["N", 0.1667, 0.8333, 0.1825], ["N", 0.0, 0.0, 0.1825], ["N", 0.1667, 0.3333, 0.1825], ["N", 0.3333, 0.6667, 0.1825], ["N", 0.3333, 0.1667, 0.1825], ["N", 0.5, 0.5, 0.1825], ["N", 0.6667, 0.8333, 0.1825], ["N", 0.5, 0.0, 0.1825], ["N", 0.6667, 0.3333, 0.1825], ["N", 0.8333, 0.6667, 0.1825], ["N", 0.8333, 0.1667, 0.1825], ["Ga", 0.0, 0.5, 0.2249], ["Ga", 0.1667, 0.8333, 0.2249], ["Ga", 0.0, 0.0, 0.2249], ["Ga", 0.1667, 0.3333, 0.2249], ["Ga", 0.3333, 0.6667, 0.2249], ["Ga", 0.3333, 0.1667, 0.2249], ["Ga", 0.5, 0.5, 0.2249], ["Ga", 0.6667, 0.8333, 0.2249], ["Ga", 0.5, 0.0, 0.2249], ["Ga", 0.6667, 0.3333, 0.2249], ["Ga", 0.8333, 0.6667, 0.2249], ["Ga", 0.8333, 0.1667, 0.2249], ["N", 0.1667, 0.6667, 0.2387], ["N", 0.3333, 1.0, 0.2387], ["N", 0.1667, 0.1667, 0.2387], ["N", 0.3333, 0.5, 0.2387], ["N", 0.5, 0.8333, 0.2387], ["N", 0.5, 0.3333, 0.2387], ["N", 0.6667, 0.6667, 0.2387], ["N", 0.8333, 1.0, 0.2387], ["N", 0.6667, 0.1667, 0.2387], ["N", 0.8333, 0.5, 0.2387], ["N", 0.0, 0.8333, 0.2387], ["N", 1.0, 0.3333, 0.2387], ["H", 0.3333, 1.0, 0.2608], ["H", 0.1667, 0.1667, 0.2608], ["H", 0.3333, 0.5, 0.2608], ["H", 0.5, 0.8333, 0.2608], ["H", 0.6667, 0.6667, 0.2608], ["H", 0.6667, 0.1667, 0.2608], ["H", 0.8333, 0.5, 0.2608], ["H", 0.0, 0.8333, 0.2608], ["H", 1.0, 0.3333, 0.2608], ["Pr", 0.3424, 0.0093, 0.9296], ["Pr", 0.0857, 0.9201, 0.8673], ["O", 0.7044, 0.7956, 0.6486], ["O", 0.5847, 0.6811, 0.7071], ["Pr", 0.5349, 0.3875, 0.9238], ["O", 0.505, 0.4893, 0.6486], ["O", 0.2903, 0.4606, 0.7876], ["O", 0.145, 0.1111, 0.7755], ["Hf", 0.4636, 0.6315, 0.9385], ["Pr", 0.3685, 0.3031, 0.6828], ["Pr", 0.2422, 0.9636, 0.7974], ["O", 0.3376, 0.6839, 0.9616], ["Pr", 0.8678, 0.2506, 0.7387], ["Hf", 0.0722, 0.7297, 0.7373], ["Hf", 0.3292, 0.5406, 0.832], ["N", 0.9425, 0.8467, 0.7255], ["N", 0.7052, 0.6019, 0.7759], ["O", 0.7322, 0.9728, 0.8972], ["Pr", 0.9689, 0.8714, 0.6714], ["O", 0.0098, 0.1582, 0.723], ["O", 0.1697, 0.0787, 0.6911], ["O", 0.5128, 0.0069, 0.9595], ["O", 0.7631, 0.4626, 0.9091], ["O", 0.5369, 0.6749, 0.8176], ["Hf", 0.8745, 0.5088, 0.6761], ["O", 0.0258, 0.6975, 0.8427], ["O", 0.4798, 0.4988, 0.9627], ["O", 0.9612, 0.9774, 0.9575], ["O", 0.0322, 0.5037, 0.6477], ["N", 0.3189, 0.1889, 0.9544], ["O", 0.696, 0.1833, 0.9109], ["O", 0.8654, 0.3306, 0.6907], ["Hf", 0.1972, 0.6171, 0.6773], ["O", 0.1979, 0.464, 0.6985], ["O", 0.8956, 0.8353, 0.8965], ["O", 0.4816, 0.1667, 0.7003], ["O", 0.3444, 0.6997, 0.6466], ["N", 0.6472, 0.8262, 0.9563], ["O", 0.8278, 0.1668, 0.9585], ["Hf", 0.3178, 0.2983, 0.7779], ["O", 0.5077, 0.795, 0.7595], ["Pr", 0.4807, 0.0016, 0.7402], ["Hf", 0.6692, 0.0091, 0.9363], ["Hf", 0.1447, 0.4008, 0.8839], ["N", 0.4726, 0.2896, 0.8005], ["N", 0.6096, 0.6423, 0.9107], ["O", 0.0441, 0.7471, 0.7828], ["Pr", 0.967, 0.1339, 0.8183], ["O", 0.4722, 0.9355, 0.8973], ["O", 0.175, 0.8331, 0.9586], ["Pr", 0.1509, 0.6405, 0.9322], ["Pr", 0.6885, 0.7651, 0.8674], ["O", 0.8127, 0.1783, 0.8445], ["N", 0.6967, 0.4862, 0.6999], ["Hf", 0.7026, 0.4548, 0.7453], ["O", 0.3534, 0.7794, 0.7021], ["O", 0.1948, 0.1171, 0.8334], ["O", 0.3141, 0.7225, 0.818], ["Hf", 0.3398, 0.8223, 0.8643], ["Pr", 0.3475, 0.5806, 0.7388], ["Hf", 0.8017, 0.7895, 0.9353], ["Pr", 0.7339, 0.8068, 0.7522], ["O", 0.3709, 0.3548, 0.7377], ["O", 0.5538, 0.9063, 0.8465], ["O", 0.97, 0.0486, 0.6446], ["O", 0.3057, 0.6193, 0.8717], ["N", 0.5387, 0.0281, 0.6505], ["O", 0.1753, 0.6285, 0.7518], ["Pr", 0.1251, 0.2002, 0.9391], ["O", 0.6591, 0.3305, 0.9603], ["N", 0.0557, 0.6781, 0.6927], ["O", 0.2649, 0.4654, 0.921], ["O", 0.1378, 0.8618, 0.6435], ["O", 0.9351, 0.2835, 0.7864], ["O", 0.4791, 0.0012, 0.7909], ["Hf", 0.6457, 0.1883, 0.6788], ["O", 0.1964, 0.814, 0.8938], ["N", 0.9871, 0.4748, 0.9607], ["O", 0.7248, 0.3463, 0.6465], ["Hf", 0.5754, 0.5074, 0.8145], ["N", 0.6766, 0.0579, 0.707], ["Pr", 0.6828, 0.2293, 0.8056], ["O", 0.8293, 0.6401, 0.6488], ["Hf", 0.3921, 0.2223, 0.8498], ["O", 0.9177, 0.8791, 0.8281], ["N", 0.4052, 0.4188, 0.8464], ["O", 0.0871, 0.2065, 0.8909], ["Hf", 0.654, 0.6122, 0.6741], ["O", 0.3655, 0.1642, 0.6468], ["Hf", 0.8212, 0.3574, 0.9359], ["Pr", 0.0683, 0.5313, 0.7962], ["O", 0.1184, 0.4029, 0.8387], ["O", 0.2095, 0.3342, 0.6478], ["Hf", 0.5311, 0.8535, 0.8023], ["O", 0.8211, 0.662, 0.9603], ["N", 0.7252, 0.5859, 0.8431], ["O", 0.6587, 0.2557, 0.7538], ["O", 0.8429, 0.4686, 0.8102], ["Hf", 0.1051, 0.0368, 0.7326], ["Pr", 0.8432, 0.4674, 0.8639], ["Hf", 0.8878, 0.6933, 0.8133], ["O", 0.74, 0.9674, 0.7918], ["Hf", 0.6566, 0.0827, 0.8727], ["O", 0.3218, 0.9768, 0.845], ["Pr", 0.5641, 0.8569, 0.6772], ["Pr", 0.3052, 0.9613, 0.6777], ["N", 0.2344, 0.9422, 0.7397], ["Pr", 0.0182, 0.2372, 0.6758], ["O", 0.8971, 0.5115, 0.7445], ["O", 0.5988, 0.2304, 0.8537], ["O", 0.9954, 0.4323, 0.899], ["O", 0.367, 0.1872, 0.8923]]}, "definitions": "The barrier for holes is the channel's valence edge less the insulator's, and that for electrons is the insulator's conduction edge less the channel's. By our own rule, the glass's valence edge passes over one filled level for every 20 anions, which in oxides usually puts it 0.2 to 0.7 eV under the highest, and with nitrogen can put it further. Its conduction edge passes over up to as many empty levels that are spread over fewer than ten atoms.", "run_times": ["r²SCAN and HSE06 on the channel's crystal in our DFT code (4 atoms): 11 s on 16 vCPUs (Intel Xeon).", "melt, quench and vibrations of the glass with PET-MAD, 6 runs (98 atoms): 1,657 to 2,570 s each on 4 vCPUs (AMD EPYC).", "r²SCAN relaxation of the glass in our DFT code, 6 runs (98 atoms): 226 to 1,152 s each on 16 vCPUs (Intel Xeon).", "levels of the glass in our DFT code, once with HSE06 and twice with dielectric-dependent PBE0, 6 runs (98 atoms): 618 to 1,307 s each on 16 vCPUs (Intel Xeon).", "melt and quench of the insulator on the channel with PET-MAD, 10 runs (280 atoms): 1,092 to 2,115 s each on 16 vCPUs (AMD EPYC).", "r²SCAN relaxation of the stack in our DFT code, 10 runs (370 atoms): 598 to 1,715 s each on 16 vCPUs (Intel Xeon)."]}